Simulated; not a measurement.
{"formula": "Hf(CN2)2", "space_group": "Pbcn", "property": "effective masses", "method": {"name": "r²SCAN without spin–orbit coupling or phonons, as the bare bands' conductivity masses, averaged over each edge's carriers at 300 K", "program": "The DFT code and BoltzTraP2 26.3.1", "known_error": "In our tests against HSE06 with spin–orbit coupling, r²SCAN's mean masses were 8% off for the electrons of 12 semiconductors and 13% off for the holes of nine, which were mostly too light."}, "notes": ["A carrier's mass is the harmonic mean over directions.", "The distance to the next band is the least at one k-point, among the states within 0.1 eV of the edge.", "The remaining notes are on the crystal's structure and ground state.", "The gap in r²SCAN is typically 20 to 30% too narrow, by our tests."], "values": {"electron_mass_mₑ": 1.1, "electron_masses_by_direction_mₑ": {"along a": 0.61, "along b": 1.8, "along c": 2.5}, "electron_density_of_states_mass_mₑ": 1.3, "effective_density_of_conduction_states_at_300_K_per_cm3": 3.6e+19, "conduction_bottom_at": "Γ", "distance_to_the_next_conduction_band_eV": 0.13, "hole_mass_mₑ": 1.3, "hole_masses_by_direction_mₑ": {"along a": 0.67, "along b": 1.4, "along c": 7.0}, "hole_density_of_states_mass_mₑ": 1.7, "effective_density_of_valence_states_at_300_K_per_cm3": 5.7e+19, "valence_top_at": "Γ", "distance_to_the_next_valence_band_eV": 0.05}, "structure": {"cell": {"a": 9.234, "b": 8.236, "c": 5.945}, "sites": [["Hf", "4c", 0, 0.1135, 0.25], ["C", "8d", 0.2353, 0.1449, 0.6118], ["N", "8d", 0.1208, 0.0744, 0.5607], ["N", "8d", 0.1546, 0.2872, 0.1579]], "relaxed_in": "r²SCAN", "starting_structure": "a calculated one from the Open Quantum Materials Database"}, "ground_state": {"method": "r²SCAN", "program": "dft", "energy_above_hull_meV_per_atom": 25, "magnetic_order": "none"}, "run_times": {"this_property": ["r²SCAN single point with band energies, 6 runs (28 atoms, 24 k-points): from 9 s (bands at 30 k-points) to 35 s (bands at 320 k-points) on 16 vCPUs (AMD EPYC), summing to 2.2 min.", "BoltzTraP2, band interpolation and Boltzmann transport (28 atoms, 8 bands, 440 irreducible k-points): 8 s on 4 vCPUs (AMD EPYC).", "Together these used 35 vCPU-minutes."]}}